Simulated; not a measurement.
{"formula": "Ba2AlNbO6", "space_group": "Fm-3m", "property": "point defect", "of": {"defect": "La on Ba's site"}, "method": {"name": "HSE06 supercell at one k-point, with the atoms held where r²SCAN left them after a search in PBEsol, and corrected for its size", "program": "VASP 6.6.1, with our DFT code for the band gap and the permittivities, and pydefect 0.10.1 for the correction"}, "notes": ["Charges from +1 to −1 were calculated, in a supercell of 60 atoms whose images lie 9.8 Å apart. There, at one mean-value k-point, away from Γ, VASP relaxed nine defect structures with PBEsol, and then, with r²SCAN, the best at each charge that the defect held. A relaxation stops, often at its first step in the second functional, once it is predicted to gain under 4 meV more in the first or 8 meV in the second, and that gain is counted. One that runs out of steps may have up to 50 meV left. The size correction (after Kumagai and Oba) uses a static permittivity of 28.", "Only the nearest neighbours are listed, so longer bonds may be left out.", "In such a compound of Nb, HSE06's gap may be too wide as well as too narrow, and the levels' depths err with it.", "The remaining notes are on the crystal's structure and ground state.", "In a wide-gap oxide of Ti, V, Nb, Ta, Mo or W, the gap in r²SCAN is typically 0 to 15% below the measured edge of absorption, by our tests."], "caution": "Some of these results are doubtful; see the notes after them.", "structure": {"cell": {"a": 7.976}, "sites": [["Ba", "8c", 0.25, 0.25, 0.25], ["Al", "4a", 0, 0, 0], ["Nb", "4b", 0.5, 0.5, 0.5], ["O", "24e", 0.2476, 0, 0]], "relaxed_in": "r²SCAN", "starting_structure": "a calculated one from the Alexandria database"}, "values": {"host_band_gap_eV": 4.49, "stable_charges": null, "transition_levels": [{"charges": "+1/0", "above_valence_band_eV": null, "below_conduction_band_eV": null}]}, "ground_state": {"method": "r²SCAN", "program": "our DFT code", "energy_above_hull_meV_per_atom": 10, "magnetic_order": "none"}, "notes_on_the_results": {"notes": ["VASP then ran HSE06 on two of the defect's structures and on the perfect cell, with the atoms held. Those are the states that were stable in r²SCAN or might become so, with any other spin that lay lowest in PBEsol but that neither of the two could hold, and the hybrid hasn't tested any other charge. The valence-band top is the perfect cell's highest level, moved by r²SCAN's step from its k-point to the true top, and the gap of 4.5 eV is HSE06's by our DFT code.", "The study in r²SCAN has these doubts. An electron traps itself beside it by 0.60 eV, and in the perfect crystal by 0.45 eV, so the defect hardly binds it, and the energy and levels at a charge of 0 aren't counted. The hybrid ran only on its structures, so a level beside a charge of 0 isn't settled here either.", "As the Fermi level rises through the gap, the defect's charge seems to go from +1 to 0. (+1/0) isn't settled, and came out 3.97 eV above the valence-band top and 0.52 eV below the conduction-band bottom. No negative state was found to be stable in the gap (but no starting structure put a second electron into the first one's distortion).", "Counting from the valence-band top, the study from r²SCAN's energies, in the same gap, has (+1/0) at 3.89 eV. That study's energy at a charge of 0 isn't plain r²SCAN's, whose self-interaction tends to spread a carrier. The trapped electron's energy is taken from its orbital, as calculated in the same structure without that carrier. Not all of that study's levels are settled.", "At a charge of +1, it has 12 O at 2.74 Å, where Ba had 12 O at 2.82 Å. At a charge of 0, with one unpaired electron and 83% of the atoms' spin on one Nb, it has 12 O at 2.62 to 2.83 Å, where Ba had 12 O at 2.82 Å.", "With self-interaction taken out, the study in r²SCAN traps an electron 0.60 eV from the conduction-band bottom, at a charge of 0. Methods can differ by half an eV or more on such a carrier, even on one structure.", "Where La has a partly filled d or f shell, its levels are less sure, since its structures and spins come from semilocal functionals, and a hybrid too can misplace such a shell. At a charge of −1 the extra electrons spread widely from each of the search's usual starting structures that settled in PBEsol, whose conduction band lies too low. So three distorted starting structures were relaxed again at a k-point where that band lies 0.05 eV higher. None gave a settled structure with those electrons localised in the gap. A DX centre isn't ruled out."], "on_the_method": {"known_error": "Twenty donors' levels were 0.13 eV from measured ones on average, but the eight deeper than 0.1 eV were 0.3 off and the worst 1.2."}}, "run_times": {"this_property": ["Our DFT code, r²SCAN single point (10 atoms, 4×4×4 k-mesh): 4 s on 4 vCPUs (AMD EPYC).", "Our DFT code, HSE06 single point (10 atoms, 4×4×4 k-mesh): 10 s on 16 vCPUs (AMD EPYC).", "Our DFT code, r²SCAN single point with band energies (10 atoms, 5×5×5 k-mesh, bands at 4 k-points): 6 s on 4 vCPUs (AMD EPYC).", "Our DFT code, r²SCAN DFPT Γ-point phonons, permittivity and Born charges with their ground state (10 atoms, 4×4×4 k-mesh, further k-points of its own for the field's response): 22 s on 4 vCPUs (AMD EPYC).", "pydefect, finite-size charge corrections, 13 runs: 2 to 3 s each on 4 vCPUs, summing to 29 s.", "Its runs, timed or not, include those on the perfect crystal, and the semilocal search for the defect's structures."]}}